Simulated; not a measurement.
{"formula": "C14H16S4", "space_group": "P-1", "property": "electric field gradients and quadrupole couplings", "method": {"name": "r²SCAN+rVV10", "program": "dft", "known_error": "In our tests on 74 crystals, 83 quadrupole couplings of various elements lay typically 10% from the measured ones, and within 25% four times in five, though small ones can be far off."}, "notes": ["The gradients are for atoms at rest. Vzz is the tensor's principal value of largest size. A coupling is the size of eQVzz/h, for the isotope's tabulated quadrupole moment Q (Stone, IAEA, INDC(NDS)-0833, 2021). A site's number counts its element's sites in the structure's order.", "Our tests had no ²H. Where water or a CH₃, NH₃ or NH₄ group turns, a measured coupling is an average, and can be far smaller.", "The remaining notes are on the crystal's structure and ground state.", "In a crystal of molecules, the gap in r²SCAN+rVV10 was typically 35 to 45% narrower than by G₀W₀ in our tests."], "caution": "Some of these results are doubtful; see the notes after them.", "structure": {"cell": {"a": 5.116, "b": 10.332, "c": 13.346, "alpha": 107.55, "beta": 98.89, "gamma": 89.58}, "sites": [["C", "2i", 0.0497, 0.2871, 0.1076], ["C", "2i", 0.0544, 0.9486, 0.516], ["C", "2i", 0.0462, 0.509, 0.2364], ["C", "2i", 0.0823, 0.4389, 0.1207], ["C", "2i", 0.1403, 0.5867, 0.7409], ["C", "2i", 0.1717, 0.7202, 0.8286], ["C", "2i", 0.2591, 0.5575, 0.6546], ["C", "2i", 0.2415, 0.9355, 0.3452], ["C", "2i", 0.3467, 0.9659, 0.1742], ["C", "2i", 0.3625, 0.8965, 0.2594], ["C", "2i", 0.4307, 0.2456, 0.8811], ["C", "2i", 0.4435, 0.1026, 0.8929], ["C", "2i", 0.459, 0.2217, 0.7641], ["C", "2i", 0.4443, 0.4367, 0.4837], ["H", "2i", -0.0749, 0.4677, 0.0669], ["H", "2i", 0.0279, 0.3884, 0.7506], ["H", "2i", -0.0052, 0.776, 0.9754], ["H", "2i", 0.1614, 0.8083, 0.799], ["H", "2i", 0.149, 0.9494, 0.1255], ["H", "2i", 0.2318, 0.2523, 0.1438], ["H", "2i", 0.2356, 0.52, 0.2903], ["H", "2i", 0.2488, 0.2956, 0.9014], ["H", "2i", 0.2525, 0.0484, 0.8581], ["H", "2i", 0.2653, 0.1936, 0.713], ["H", "2i", 0.2721, 0.4666, 0.103], ["H", "2i", 0.3659, 0.7276, 0.8788], ["H", "2i", 0.3817, 0.076, 0.2075], ["H", "2i", 0.4019, 0.6902, 0.0669], ["H", "2i", 0.4647, 0.6889, 0.2517], ["H", "2i", 0.5117, 0.8979, 0.0246], ["S", "2i", 0.0389, 0.0781, 0.3714], ["S", "2i", 0.2195, 0.3965, 0.5563], ["S", "2i", 0.2785, 0.85, 0.4431], ["S", "2i", 0.4636, 0.678, 0.6291]], "relaxed_in": "r²SCAN+rVV10", "starting_structure": "a measured one from the Crystallography Open Database"}, "values": {"sites": {"C1": {"Vzz_1e21_V_per_m2": 0.7, "asymmetry": 0.75}, "C2": {"Vzz_1e21_V_per_m2": 1.71, "asymmetry": 0.29}, "C3": {"Vzz_1e21_V_per_m2": 0.74, "asymmetry": 0.53}, "C4": {"Vzz_1e21_V_per_m2": 0.58, "asymmetry": 0.56}, "C5": {"Vzz_1e21_V_per_m2": 0.97, "asymmetry": 0.9}, "C6": {"Vzz_1e21_V_per_m2": 0.59, "asymmetry": 0.6}, "C7": {"Vzz_1e21_V_per_m2": 2.97, "asymmetry": 0.35}, "C8": {"Vzz_1e21_V_per_m2": 2.95, "asymmetry": 0.37}, "C9": {"Vzz_1e21_V_per_m2": 0.63, "asymmetry": 0.69}, "C10": {"Vzz_1e21_V_per_m2": 0.94, "asymmetry": 0.91}, "C11": {"Vzz_1e21_V_per_m2": 0.54, "asymmetry": 0.77}, "C12": {"Vzz_1e21_V_per_m2": 0.73, "asymmetry": 0.73}, "C13": {"Vzz_1e21_V_per_m2": 0.73, "asymmetry": 0.54}, "C14": {"Vzz_1e21_V_per_m2": 1.69, "asymmetry": 0.3}, "H1": {"Vzz_1e21_V_per_m2": 2.75, "asymmetry": 0.01, "isotope": "2H", "quadrupole_coupling_size_MHz": 0.19, "highest_NQR_line_MHz": 0.143}, "H2": {"Vzz_1e21_V_per_m2": 2.73, "asymmetry": 0.02, "isotope": "2H", "quadrupole_coupling_size_MHz": 0.189, "highest_NQR_line_MHz": 0.143}, "H3": {"Vzz_1e21_V_per_m2": 2.81, "asymmetry": 0.01, "isotope": "2H", "quadrupole_coupling_size_MHz": 0.194, "highest_NQR_line_MHz": 0.146}, "H4": {"Vzz_1e21_V_per_m2": 2.73, "asymmetry": 0.02, "isotope": "2H", "quadrupole_coupling_size_MHz": 0.189, "highest_NQR_line_MHz": 0.143}, "H5": {"Vzz_1e21_V_per_m2": 2.72, "asymmetry": 0.02, "isotope": "2H", "quadrupole_coupling_size_MHz": 0.188, "highest_NQR_line_MHz": 0.142}, "H6": {"Vzz_1e21_V_per_m2": 2.77, "asymmetry": 0.02, "isotope": "2H", "quadrupole_coupling_size_MHz": 0.192, "highest_NQR_line_MHz": 0.145}, "H7": {"Vzz_1e21_V_per_m2": 2.69, "asymmetry": 0.02, "isotope": "2H", "quadrupole_coupling_size_MHz": 0.186, "highest_NQR_line_MHz": 0.14}, "H8": {"Vzz_1e21_V_per_m2": 2.8, "asymmetry": 0.01, "isotope": "2H", "quadrupole_coupling_size_MHz": 0.193, "highest_NQR_line_MHz": 0.145}, "H9": {"Vzz_1e21_V_per_m2": 2.77, "asymmetry": 0.02, "isotope": "2H", "quadrupole_coupling_size_MHz": 0.191, "highest_NQR_line_MHz": 0.144}, "H10": {"Vzz_1e21_V_per_m2": 2.67, "asymmetry": 0.02, "isotope": "2H", "quadrupole_coupling_size_MHz": 0.184, "highest_NQR_line_MHz": 0.139}, "H11": {"Vzz_1e21_V_per_m2": 2.79, "asymmetry": 0.01, "isotope": "2H", "quadrupole_coupling_size_MHz": 0.192, "highest_NQR_line_MHz": 0.145}, "H12": {"Vzz_1e21_V_per_m2": 2.71, "asymmetry": 0.01, "isotope": "2H", "quadrupole_coupling_size_MHz": 0.187, "highest_NQR_line_MHz": 0.141}, "H13": {"Vzz_1e21_V_per_m2": 2.75, "asymmetry": 0.02, "isotope": "2H", "quadrupole_coupling_size_MHz": 0.19, "highest_NQR_line_MHz": 0.143}, "H14": {"Vzz_1e21_V_per_m2": 2.74, "asymmetry": 0.01, "isotope": "2H", "quadrupole_coupling_size_MHz": 0.189, "highest_NQR_line_MHz": 0.142}, "H15": {"Vzz_1e21_V_per_m2": 2.73, "asymmetry": 0.03, "isotope": "2H", "quadrupole_coupling_size_MHz": 0.189, "highest_NQR_line_MHz": 0.143}, "H16": {"Vzz_1e21_V_per_m2": 2.81, "asymmetry": 0.01, "isotope": "2H", "quadrupole_coupling_size_MHz": 0.194, "highest_NQR_line_MHz": 0.146}, "S1": {"Vzz_1e21_V_per_m2": -22.8, "asymmetry": 0.82, "Vzz_axis": "at 89° to its shortest bond (to C)", "isotope": "33S", "quadrupole_coupling_size_MHz": 38.2, "highest_NQR_line_MHz": 21.1}, "S2": {"Vzz_1e21_V_per_m2": -23.4, "asymmetry": 0.8, "Vzz_axis": "at 89° to its shortest bond (to C)", "isotope": "33S", "quadrupole_coupling_size_MHz": 39.3, "highest_NQR_line_MHz": 21.7}, "S3": {"Vzz_1e21_V_per_m2": -23.3, "asymmetry": 0.81, "Vzz_axis": "at 89° to its shortest bond (to C)", "isotope": "33S", "quadrupole_coupling_size_MHz": 39.2, "highest_NQR_line_MHz": 21.6}, "S4": {"Vzz_1e21_V_per_m2": -22.8, "asymmetry": 0.82, "Vzz_axis": "at 89° to its shortest bond (to C)", "isotope": "33S", "quadrupole_coupling_size_MHz": 38.2, "highest_NQR_line_MHz": 21.1}}}, "ground_state": {"method": "r²SCAN+rVV10", "program": "dft", "energy_above_hull_meV_per_atom": 156, "magnetic_order": "none"}, "notes_on_the_results": {"notes": ["By Löwdin's projections, S1's p orbital along the axis of Vzz holds 1.77 electrons, and the two across it 1.13 each on average; S2's p orbital along the axis of Vzz holds 1.76 electrons, and the two across it 1.12 each on average; S3's p orbital along the axis of Vzz holds 1.76 electrons, and the two across it 1.12 each on average. These counts move charge from anions to cations, so they compare only between sites with like neighbours, and to about 0.03 electron. In our tests such counts followed large changes of a gradient, but not always those of about 10%.", "Where the asymmetry is near 1, Vzz's sign and axis say little.", "The remaining notes are on the crystal's structure and ground state.", "Its volume ends 7% smaller than in the measured structure from which it began. The calculation leaves out thermal and zero-point expansion."]}, "run_times": {"this_property": ["r²SCAN+rVV10 single point with electric field gradients (68 atoms, 72 k-points): 26 s on 16 vCPUs (AMD EPYC).", "r²SCAN+rVV10 single point (68 atoms, 72 k-points): 30 s on 16 vCPUs (AMD EPYC).", "Together these used 15 vCPU-minutes."]}}